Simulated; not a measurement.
{"formula": "BaHg(SeO4)2", "space_group": "R-3", "property": "Bader charges", "method": {"name": "r²SCAN, with Bader's analysis of the density", "program": "our DFT code", "known_error": "In our tests on over 100 crystals, our DFT code's and VASP's mean charges of an element differed by 0.01 e in the median, and by about 0.3 e at most, in perchlorates, where our DFT code's match a calculation with all the electrons."}, "notes": ["Sites are numbered by element in the order of the structure's list, and are given only where an element's atoms differ by 0.05 e or more.", "A Bader charge is not an oxidation state: in a salt it's usually smaller, and in an alloy it also counts how the atoms share the space.", "Our own script averages the atoms' charges, and gives any maximum of the density on a bond between two like atoms of a non-metal or metalloid to those atoms.", "The values leave out spin–orbit coupling.", "The remaining notes are on the crystal's structure and ground state.", "The gap in r²SCAN is typically 20 to 30% too narrow, by our tests."], "structure": {"cell": {"a": 5.204, "c": 22.961}, "sites": [["Ba", "3a", 0, 0, 0], ["Hg", "3b", 0, 0, 0.5], ["Se", "6c", 0, 0, 0.2492], ["O", "6c", 0, 0, 0.3211], ["O", "18f", 0.018, 0.3765, 0.4386]], "relaxed_in": "r²SCAN", "starting_structure": "a calculated one from the Alexandria database"}, "values": {"mean_charges_e": {"Ba": 1.7, "Hg": 1.28, "Se": 2.91, "O": -1.1}, "charges_of_unlike_sites_e": {"O1": -1.15, "O2": -1.08}, "mean_basin_volumes_Å3": {"Ba": 24.1, "Hg": 18.1, "Se": 8.4, "O": 15.1}}, "ground_state": {"method": "r²SCAN", "program": "our DFT code", "energy_above_hull_meV_per_atom": 27, "magnetic_order": "none"}, "run_times": {"this_property": ["Our DFT code, r²SCAN single point with Bader charges (12 atoms, 196 k-points): 18 s on 4 vCPUs (Intel Xeon)."]}}